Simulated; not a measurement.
{"formula": "MgTi2O4", "space_group": "P1", "property": "effective masses", "method": {"name": "r²SCAN+U without spin–orbit coupling or phonons, as the bare bands' conductivity masses, averaged over each edge's carriers at 300 K", "program": "The DFT code and BoltzTraP2 26.3.1"}, "notes": ["A carrier's mass is the harmonic mean over directions.", "The distance to the next band is the least at one k-point, among the states within 0.1 eV of the edge.", "A density-of-states mass is that of one band with both spins which would hold as many carriers.", "The moments are held in their order, which a real crystal may have lost at 300 K. Another order, even of nearly the same energy, can halve or double a heavy mass.", "Values are capped at 50 mₑ. A heavier mass is only rough, and the interpolation's noise can make it far too light.", "These masses can depend strongly on the U, and with the same U two codes differed by a quarter in one of our tests. Real carriers in such a crystal may hop as small polarons, which are left out.", "Coordinates of k are in the reciprocal axes of the conventional cell.", "The remaining notes are on the crystal's structure and ground state.", "r²SCAN+U can choose the wrong magnetic order, or give one to a crystal that really has none.", "A U can give moments to a compound with one d electron that really has none, as it does the metal SrVO₃, and VO₂, whose ions really pair.", "With a U, an order of the d orbitals can distort a crystal far more than it really does."], "caution": "Some of these results are doubtful; see the notes after them.", "values": {"electron_mass_mₑ": 3.2, "electron_masses_by_direction_mₑ": {"at 4° from [1−10]": 1.3, "at 4° from [110]": 5.5, "along c": "over 50"}, "electron_density_of_states_mass_mₑ": 2.4, "effective_density_of_conduction_states_at_300_K_per_cm3": 9.1e+19, "conduction_bottom_at": "zone-boundary point k = (0, 0, 0.5)", "distance_to_the_next_conduction_band_of_its_spin_eV": 0.07, "distance_to_the_conduction_bottom_of_the_other_spin_eV": 0.31, "hole_mass_mₑ": 6.3, "hole_masses_by_direction_mₑ": {"along b": 2.2, "normal to the bc plane": "over 50", "along c": "over 50"}, "hole_density_of_states_mass_mₑ": 5.7, "effective_density_of_valence_states_at_300_K_per_cm3": 3.4e+20, "valence_top_at": "zone-boundary point k = (0, 0.5, 0.5)", "distance_to_the_next_valence_band_of_its_spin_eV": 0.02, "distance_to_the_valence_top_of_the_other_spin_eV": "over 3"}, "structure": {"cell": {"a": 6.029, "b": 6.053, "c": 14.862, "alpha": 89.86, "beta": 89.87, "gamma": 60.17}, "sites": [["Mg", "1a", 0, 0, 0], ["Mg", "1a", 0.0014, 0.9959, 0.754], ["Mg", "1a", 0.3348, 0.3259, 0.7114], ["Mg", "1a", 0.3392, 0.3273, 0.0853], ["Mg", "1a", 0.3438, 0.3231, 0.3349], ["Mg", "1a", 0.6748, 0.656, 0.4166], ["Ti", "1a", 0.0061, 0.4982, 0.8756], ["Ti", "1a", 0.0121, 0.9879, 0.3756], ["Ti", "1a", 0.171, 0.1587, 0.5437], ["Ti", "1a", 0.1707, 0.6582, 0.5425], ["Ti", "1a", 0.334, 0.8276, 0.2112], ["Ti", "1a", 0.4959, 0.4957, 0.875], ["Ti", "1a", 0.497, 0.0035, 0.8769], ["Ti", "1a", 0.6651, 0.6681, 0.0433], ["Ti", "1a", 0.671, 0.6558, 0.668], ["Ti", "1a", 0.6733, 0.155, 0.5423], ["Ti", "1a", 0.84, 0.3315, 0.2078], ["Ti", "1a", 0.8438, 0.8254, 0.21], ["O", "1a", 0.0129, 0.9755, 0.618], ["O", "1a", 0.02, 0.4804, 0.6237], ["O", "1a", 0.1637, 0.6757, 0.2922], ["O", "1a", 0.1682, 0.6398, 0.7966], ["O", "1a", 0.1742, 0.1394, 0.2876], ["O", "1a", 0.1872, 0.1657, 0.7991], ["O", "1a", 0.3139, 0.8395, 0.4588], ["O", "1a", 0.3324, 0.3383, 0.4687], ["O", "1a", 0.3331, 0.3315, 0.9538], ["O", "1a", 0.3572, 0.8091, 0.9548], ["O", "1a", 0.4852, 0.0115, 0.6234], ["O", "1a", 0.5062, 0.5147, 0.1326], ["O", "1a", 0.5066, 0.4671, 0.6204], ["O", "1a", 0.5176, 0.9657, 0.1258], ["O", "1a", 0.6448, 0.1888, 0.7981], ["O", "1a", 0.6643, 0.6689, 0.7972], ["O", "1a", 0.6794, 0.6671, 0.2838], ["O", "1a", 0.7071, 0.156, 0.2924], ["O", "1a", 0.8136, 0.8304, 0.9545], ["O", "1a", 0.8237, 0.3659, 0.9588], ["O", "1a", 0.8378, 0.8476, 0.4646], ["O", "1a", 0.86, 0.3023, 0.4643], ["O", "1a", 0.983, 0.4973, 0.1316], ["O", "1a", 0.9944, 0.9914, 0.1347]], "relaxed_in": "r²SCAN+U (U = 1.4 eV on Ti)", "starting_structure": "a calculated one from the Alexandria database"}, "ground_state": {"method": "r²SCAN+U", "program": "dft", "energy_above_hull_meV_per_atom": 13, "magnetic_order": "ferromagnetic", "kind_of_order_is_decided_in_this_method": false}, "notes_on_the_results": {"notes": ["Electrons, whose edge lies at the zone-boundary point k = (0, 0, 0.5): 1.30 mₑ at 4° from [1−10], 5.47 at 4° from [110] and 23000 along c, with a harmonic mean of 3.16. Their density-of-states mass, that of one band with both spins which would hold as many carriers as all their valleys do, is 2.37 mₑ. At the edge's own wavevector, the next band of its spin lies 0.14 eV higher. Among the states within 0.1 eV of the edge, that vertical distance falls to about 0.07 eV. The other spin's edge lies about 0.31 eV higher.", "Holes, whose edge lies at the zone-boundary point k = (0, 0.5, 0.5): 2.18 mₑ along b, 59 normal to the bc plane and 2300 along c, with a harmonic mean of 6.29. Their density-of-states mass, that of one band with both spins which would hold as many carriers as all their valleys do, is 5.66 mₑ. At the edge's own wavevector, the next band of its spin lies 0.12 eV lower. Among the states within 0.1 eV of the edge, that vertical distance falls to about 0.02 eV. The other spin's edge lies about 3.42 eV lower.", "The gap of these bands, 0.63 eV, is well under HSE06's, 1.46, but HSE06 can overstate the gaps of such compounds, so either may be the nearer.", "The remaining notes are on the crystal's structure and ground state.", "The crystal's relaxation began in space group P3m1 with 42 atoms in the primitive cell, and didn't keep that symmetry.", "The crystal lies 13 meV per atom above another structure of this formula, one from the Materials Project in space group P4_1.", "The magnetic order is undecided, since the runs disagree on how the lowest states rank.", "The magnetic order is in doubt, since the runs that ranked the orders may have filled the orbitals differently."], "on_the_method": {"known_error": "We have no test on magnets or on bands as narrow as its electrons' and holes', whose masses depend strongly on the functional and the U, and whose real carriers often hop as small polarons."}}, "run_times": {"this_property": ["r²SCAN+U single point with band energies, 4 runs (42 atoms, 96 k-points, spin-polarised): from 4.1 min (bands at 303 k-points) to 4.9 min (bands at 320 k-points) on 16 vCPUs, summing to 18 min.", "BoltzTraP2, band interpolation and Boltzmann transport (42 atoms, 13 bands, 334 irreducible k-points): 6 s on 4 vCPUs (AMD EPYC).", "Together these used 4.9 vCPU-hours."]}}